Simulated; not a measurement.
{"series": "Guests put into the same voids of amorphous Ru₈₀P₂₀, in which only the guest changes", "guest": "B", "host": "amorphous Ru₈₀P₂₀", "what": "One extra B atom, put in turn into each cell's roomiest void and the roomiest that lies 4.5 Å or more from that, and the lowest way that was found out of the place in which it comes to rest. That can be the site of a host atom, which it has pushed away. These are single hops, often uphill or with neighbours moving too, and not a path across the film.", "method": "Plane-wave PAW DFT in our DFT code, in neutral cells at the host's own lattice, with a Gaussian smearing of 0.1 eV and no vibrational terms. r²SCAN relaxed the atoms to about 0.025 eV/Å, and ran climbing-image elastic bands to 0.06, at the one k-point (¼, ¼, ¼) and without the program's default test that a top has only one unstable direction. Its energies are single points with a search for lower electronic states, on a shifted 2×2×2 mesh, with a smooth cutoff centred on 510 eV, and are extrapolated to no smearing. PBEsol and RPBE have the same structures, scaled to the host's volume in that functional, with no relaxation or search of their own, so a very low barrier can come out negative. They start from r²SCAN's state, or for a foreign guest from V to Ni afresh, with a moment on it.", "search": "The learned potential PET-MAD-S 1.6 let the guest fall, up to six times, to any lower state that it found within 2 Å or behind a barrier under 0.3 eV. It then pulled it in up to 16 directions until it rested in a well 2 Å or more away, and relaxed up to six of those paths. r²SCAN ran up to four of the lowest. From r²SCAN's start, another learned potential then made bands to up to 32 points around the guest, and r²SCAN ran up to three of the lowest. Where r²SCAN met a lower start, both searches proposed again from there, for up to six rounds in all. r²SCAN's lowest band from the last start that moves the guest 1.8 Å or more is given, with any that ends in a well preferred.", "definitions": "The solution energy is the cell's with the guest, less the host's and that of an atom of the guest's element. Where the host relaxed to a lower state once the guest was taken out, that state is the reference (host_settled_by_eV). The barrier is the path's top over its start, and the top over the element is the sum of those two. Any settling of the glass along the path counts in its top and end. An element's reference is its crystal, relaxed in each functional: α-rhombohedral B. A rate is (kT/h) exp(−barrier/kT), with that prefactor assumed, for a guest that is already at the start. It ignores the hop back, and so is no rate of diffusion. Neighbours lie within 0.45 Å of the sum of the two covalent radii. Charges and volumes are Bader's, and are null where the program warned of unstable basins at or beside the guest, and for Be, whose charges proved erratic. Moments are Hirshfeld's, and in a host that is otherwise no magnet a small one on the cell alone may be an artefact. atoms_near lists those within 3.6 Å of the guest, by their x, y and z from it in Å. band is at the one k-point, and gives each image's distance of the guest from its start in Å, and its energy in eV. Of the other bands, an unfinished one was usually stopped as too high, so its top is no saddle, and one to no well ends under 0.05 eV below its top. band's_warnings are the program's own codes. estimated_change_at_a_relaxed_volume_eV comes from the pressures and the bulk modulus, and isn't included in any value.", "lab_check": "This missed its check. In 16 scored cases in Pd–Cu–Si and Fe–Ni–B glasses, the main method's mean barrier was on average 58% from the measured activation energy of diffusion (as tabulated by Faupel et al., Rev. Mod. Phys., 2003), and too low in all, where our mark was 25%. So these single hops' barriers and rates shouldn't be taken for those of long-range diffusion. Changes between guests in one glass were off by a mean of 0.84 eV, or 95% of their measured size, and 29 of the 45 over 0.3 eV had the right sign. No solution energy was checked.", "known_errors": "Sites differ, so in nitrides and carbides a case's mean solution energy has a standard error of about 0.24 eV (34% of its typical size), and its mean barrier one of 0.23 eV (18%). In other hosts those are 0.16 eV (26%) and 0.18 eV (16%). A missed path leaves a barrier too high, and a missed site leaves a solution energy too high and usually its barrier too low. A settling of the glass that no run exposed counts as binding, and leaves a solution energy too low. The later rounds of the search lowered the first round's top by over 0.1 eV in 161 of 791 voids. In 5% of hops the motion across the top is chiefly the host's, so the barrier of the guest's own step may differ. In 15 cases, a search twice as hard from another seed moved 90 solution energies by a mean of 0.24 eV (31% of their mean size): 22 down and 14 up by over 0.1 eV, and at worst by 2.0. It moved 88 barriers by a mean of 0.29 eV (22% of their mean size): 22 down and 24 up by over 0.1 eV, and at worst by 2.5. It moved those 15 cases' mean barriers by a mean of 0.16 eV (12% of their mean size). Going from the one k-point to the mesh moved 1309 barriers of voids and vacancies by a mean of 0.05 eV (5% of their mean size), and a 3×3×3 mesh then moved 16 voids' barriers by a mean of 0.02 eV (1% of their mean size). VASP's r²SCAN, on the same structures, differed from 23 barriers by a mean of 0.005 eV (0.5% of their mean size). The test of a top's order left 13 voids' barriers unchanged, 12 of them in metallic glasses. Three more, in trial cells of nitrides, gave no comparison, as the repeat found a lower start. No larger cell was tried.", "the_host": {"cells": "3 periodic cells with no surface, chosen from four or five for a low energy and no strong Bragg peak, though so small a cell can be partly ordered or demixed. Learned potentials quenched them from the melt (NEP89, under 1 GPa, at about 2 and 40 K/ps). The learned PET-MAD-S 1.6 annealed each briefly and kept whichever of 500 or more local disturbances, swaps of unlike atoms among them, lowered it, and r²SCAN relaxed it to about zero stress. Such a glass can still settle further, and a deposited film can be more porous, less pure or crystalline.", "atoms_in_a_cell": {"P": 20, "Ru": 80}, "in_r²SCAN_without_spin": {"density_g_cm3": 10.66, "one_cell's_rough_bulk_modulus_GPa": 290, "states_at_the_Fermi_level_per_eV_and_atom": 0.82, "mean_Bader_charges_e": {"P": -0.18, "Ru": 0.04}}}, "over_the_voids": {"solution_energy_eV": {"count": 6, "mean": {"r²SCAN": -0.48, "PBEsol": -0.61, "RPBE": -0.47}, "r²SCAN's_range": [-0.98, 0.01], "r²SCAN's_standard_error": 0.16, "methods'_agreement_beyond_0.05_eV": {"on_each_member's_sign": {"agree": 4, "disagree": 0, "too_close_to_tell": 2}, "on_each_pair's_order": {"agree": 14, "disagree": 0, "too_close_to_tell": 1}}}, "barrier_eV": {"count": 6, "mean": {"r²SCAN": 1.0, "RPBE": 0.92}, "r²SCAN's_range": [0.72, 1.21], "r²SCAN's_standard_error": 0.08, "methods'_agreement_beyond_0.05_eV": {"on_each_member's_sign": {"agree": 6, "disagree": 0}, "on_each_pair's_order": {"agree": 13, "disagree": 0, "too_close_to_tell": 2}}}, "top_over_the_element_eV": {"count": 6, "mean": {"r²SCAN": 0.52, "PBEsol": 0.43, "RPBE": 0.44}, "r²SCAN's_range": [0.16, 0.96], "r²SCAN's_standard_error": 0.12, "methods'_agreement_beyond_0.05_eV": {"on_each_member's_sign": {"agree": 6, "disagree": 0}, "on_each_pair's_order": {"agree": 12, "disagree": 0, "too_close_to_tell": 3}}}}, "voids": [{"cell": 1, "doubts": ["Some of these results are doubtful; see the notes after them."], "solution_energy_eV": {"r²SCAN": -0.47, "PBEsol": -0.62, "RPBE": -0.47}, "end_over_start_eV": {"PBEsol": 0.99, "RPBE": 0.78}, "log10_of_the_hop's_rate_per_s": {"100 °C": {"r²SCAN": 1.2, "PBEsol": -0.3, "RPBE": 1.7, "spread": 2.0}, "400 °C": {"r²SCAN": 6.7, "PBEsol": 5.8, "RPBE": 7.0, "spread": 1.2}}, "in_r²SCAN": {"start's_distance_from_the_void_Å": 0.1, "at_the_start": {"neighbours": {"Ru": {"count": 8, "shortest_Å": 2.2, "mean_Å": 2.29}}, "charge_e": -0.14, "volume_Å³": 6.9, "moment_μB": 0.0, "atoms_near": "Ru 0.94 -1.96 -0.34; Ru 0.19 1.17 1.91; Ru -1.46 -1.23 -1.23; Ru 2.24 0.36 -0.08; Ru -0.98 -1.29 1.60; Ru 0.12 2.25 -0.63; Ru -2.06 0.97 0.55; Ru 0.74 0.09 -2.23; P -1.47 1.00 -1.83; P 1.86 -0.39 2.06; P -0.73 -3.29 0.29"}, "host_atoms_displaced_over_1_Å_at_the_start": {}, "rise_in_the_cell's_pressure_on_insertion_GPa": 1.23, "estimated_change_at_a_relaxed_volume_eV": {"solution_energy": -0.03, "barrier": -0.02}, "at_the_top": {"neighbours": {"Ru": {"count": 6, "shortest_Å": 2.08, "mean_Å": 2.11}}, "charge_e": -0.08, "volume_Å³": 6.6, "moment_μB": 0.0, "atoms_near": "Ru -0.37 -2.03 0.24; Ru 1.47 -0.18 1.48; Ru 0.68 -0.29 -1.97; Ru -1.69 0.84 -0.94; Ru 0.29 2.09 0.22; Ru -1.29 0.36 1.70; P 1.98 -2.23 0.46; P 0.91 2.12 -2.12; Ru 3.01 -0.67 -0.85; Ru -1.70 -1.42 -2.33; Ru -2.97 -1.30 0.23; P 0.42 1.59 2.80; Ru -2.19 2.60 0.80"}, "moving_most_across_the_top": "the guest", "at_the_end": {"neighbours": {"Ru": {"count": 7, "shortest_Å": 2.01, "mean_Å": 2.2}}, "charge_e": -0.01, "volume_Å³": 6.3, "moment_μB": 0.0}, "jump_Å": 3.13, "neighbours_left_behind": 5, "other_atoms_that_moved_over_1_Å": [], "band": [[0.0, 0.0], [0.2, 0.22], [0.8, 0.46], [1.5, 0.48], [1.8, 0.36], [1.9, 0.39], [1.9, 0.33], [2.1, 0.59], [2.6, 0.91], [3.0, 0.82], [3.1, 0.83]], "band's_warnings": ["neb_end_point"], "other_bands'_tops_eV": ["0.96", "0.98", "1.08 (unfinished)", "1.35 (unfinished)", "1.44 (unfinished)"], "moved_with_spin": false, "rise_in_the_cell's_pressure_from_start_to_top_GPa": 0.54}, "notes_on_the_results": {"doubts": ["The end lies under 0.05 eV below the top, on the band or in the single points, so the guest may fall straight back."]}}, {"cell": 1, "solution_energy_eV": {"r²SCAN": -0.68, "PBEsol": -0.75, "RPBE": -0.64}, "barrier_eV": {"r²SCAN": 1.08, "PBEsol": 1.12, "RPBE": 0.98}, "top_over_the_element_eV": {"PBEsol": 0.38, "RPBE": 0.34}, "end_over_start_eV": {"r²SCAN": 0.78, "RPBE": 0.71}, "log10_of_the_hop's_rate_per_s": {"100 °C": {"r²SCAN": -1.6, "PBEsol": -2.3, "RPBE": -0.4, "spread": 1.9}, "400 °C": {"r²SCAN": 5.1, "PBEsol": 4.8, "RPBE": 5.8, "spread": 1.0}}, "in_r²SCAN": {"start's_distance_from_the_void_Å": 2.7, "at_the_start": {"neighbours": {"Ru": {"count": 7, "shortest_Å": 2.06, "mean_Å": 2.2}}, "charge_e": -0.08, "volume_Å³": 6.7, "moment_μB": 0.0}, "host_atoms_displaced_over_1_Å_at_the_start": {}, "rise_in_the_cell's_pressure_on_insertion_GPa": 1.61, "estimated_change_at_a_relaxed_volume_eV": {"solution_energy": -0.04, "barrier": 0.0}, "at_the_top": {"neighbours": {"Ru": {"count": 6, "shortest_Å": 1.97, "mean_Å": 2.13}}, "charge_e": 0.04, "volume_Å³": 6.3, "moment_μB": 0.0, "atoms_near": "Ru -1.66 0.92 -0.50; Ru 1.61 -1.06 0.41; Ru 1.09 1.67 -0.71; Ru -0.92 -0.95 1.77; Ru 0.13 1.36 1.77; Ru -0.53 -1.06 -1.95; P -0.46 -2.51 0.00; Ru 2.51 -0.52 -2.06; P -0.62 2.65 -1.95; Ru 2.71 1.33 1.49; Ru -0.93 3.31 0.37; Ru 0.30 0.83 -3.41; Ru -3.20 0.45 1.42; Ru 1.53 -0.40 3.17; Ru 1.23 -2.96 -1.63"}, "moving_most_across_the_top": "the guest", "at_the_end": {"neighbours": {"Ru": {"count": 6, "shortest_Å": 1.99, "mean_Å": 2.14}}, "charge_e": 0.05, "volume_Å³": 6.4, "moment_μB": 0.0}, "jump_Å": 2.36, "neighbours_left_behind": 4, "other_atoms_that_moved_over_1_Å": [], "band": [[0.0, 0.0], [0.2, 0.04], [0.3, 0.12], [0.7, 0.48], [1.4, 0.87], [1.8], [2.1, 0.95], [2.3, 0.82], [2.4, 0.72]], "other_bands'_tops_eV": ["1.05", "1.05", "1.07", "1.07", "1.12"], "moved_with_spin": false, "rise_in_the_cell's_pressure_from_start_to_top_GPa": 0.03}}, {"cell": 2, "solution_energy_eV": {"r²SCAN": -0.02, "PBEsol": -0.24, "RPBE": -0.06}, "barrier_eV": {"r²SCAN": 0.98, "PBEsol": 0.98, "RPBE": 0.9}, "top_over_the_element_eV": {"r²SCAN": 0.96, "PBEsol": 0.73}, "end_over_start_eV": {"r²SCAN": -0.53, "PBEsol": -0.45, "RPBE": -0.5}, "log10_of_the_hop's_rate_per_s": {"100 °C": {"r²SCAN": -0.4, "PBEsol": -0.3, "RPBE": 0.8, "spread": 1.2}, "400 °C": {"r²SCAN": 5.8, "PBEsol": 5.8, "RPBE": 6.4, "spread": 0.6}}, "in_r²SCAN": {"start's_distance_from_the_void_Å": 1.8, "at_the_start": {"neighbours": {"P": {"count": 1, "shortest_Å": 2.21, "mean_Å": 2.21}, "Ru": {"count": 6, "shortest_Å": 2.12, "mean_Å": 2.21}}, "charge_e": -0.08, "volume_Å³": 7.1, "moment_μB": 0.0, "atoms_near": "Ru -1.27 1.42 -0.94; Ru 2.11 -0.28 0.07; Ru 0.28 -1.45 1.58; P 0.36 -2.00 -0.88; Ru -1.90 -1.17 -0.01; Ru 0.58 -0.15 -2.23; Ru -1.13 0.74 1.89; P 1.02 2.01 -1.33; Ru 1.48 0.62 2.65; P -1.82 2.69 0.90; Ru -1.96 -0.85 -2.71"}, "host_atoms_displaced_over_1_Å_at_the_start": {}, "rise_in_the_cell's_pressure_on_insertion_GPa": 0.72, "estimated_change_at_a_relaxed_volume_eV": {"solution_energy": -0.01, "barrier": -0.01}, "at_the_top": {"neighbours": {"Ru": {"count": 4, "shortest_Å": 2.04, "mean_Å": 2.1}}, "charge_e": 0.1, "volume_Å³": 7.6, "moment_μB": 0.0, "atoms_near": "Ru -0.50 0.53 1.91; Ru -0.69 0.92 -1.74; Ru 0.87 -1.66 0.97; Ru -1.27 -1.58 -0.77; P -1.11 2.13 0.22; Ru 2.67 -0.59 -0.56; P 0.93 -2.32 -1.44; P 1.61 1.56 -1.96; Ru 2.20 0.36 2.04; Ru -3.11 0.09 0.32; Ru 1.23 -0.58 -2.90; P -2.48 -0.28 2.43; P 1.88 2.60 1.44"}, "moving_most_across_the_top": "the guest", "at_the_end": {"neighbours": {"P": {"count": 1, "shortest_Å": 2.19, "mean_Å": 2.19}, "Ru": {"count": 7, "shortest_Å": 2.15, "mean_Å": 2.26}}, "charge_e": -0.07, "volume_Å³": 6.6, "moment_μB": 0.0}, "jump_Å": 3.39, "neighbours_left_behind": 5, "other_atoms_that_moved_over_1_Å": [], "band": [[0.0, 0.0], [0.1, 0.2], [0.4, 0.54], [1.0, 1.01], [1.4, 0.79], [1.7, 0.68], [2.1, 0.61], [2.7, 0.16], [3.0, 0.02], [3.3, -0.31], [3.4, -0.5]], "other_bands'_tops_eV": ["1.11", "1.12", "1.31", "1.31", "1.50 (unfinished)"], "moved_with_spin": false, "rise_in_the_cell's_pressure_from_start_to_top_GPa": 0.39}}, {"cell": 2, "solution_energy_eV": {"r²SCAN": 0.01, "PBEsol": -0.1, "RPBE": 0.0}, "barrier_eV": {"r²SCAN": 0.72, "PBEsol": 0.71, "RPBE": 0.6}, "top_over_the_element_eV": {"r²SCAN": 0.72, "PBEsol": 0.62, "RPBE": 0.6}, "end_over_start_eV": {"r²SCAN": -0.31, "PBEsol": -0.17, "RPBE": -0.28}, "log10_of_the_hop's_rate_per_s": {"100 °C": {"r²SCAN": 3.2, "PBEsol": 3.3, "RPBE": 4.7, "spread": 1.5}, "400 °C": {"r²SCAN": 7.8, "PBEsol": 7.8, "RPBE": 8.6, "spread": 0.8}}, "in_r²SCAN": {"start's_distance_from_the_void_Å": 1.2, "at_the_start": {"neighbours": {"P": {"count": 1, "shortest_Å": 2.06, "mean_Å": 2.06}, "Ru": {"count": 5, "shortest_Å": 2.07, "mean_Å": 2.15}}, "charge_e": 0.0, "volume_Å³": 6.9, "moment_μB": 0.0, "atoms_near": "P 0.14 -1.57 -1.32; Ru -1.25 1.65 0.11; Ru 0.22 -0.98 1.90; Ru -1.77 -1.23 0.05; Ru 0.61 0.84 -1.93; Ru 2.08 -0.70 -0.13; P 0.06 1.23 2.48; P 1.13 2.84 -0.54; Ru -2.12 0.28 2.31; Ru 0.83 -3.06 0.36; Ru 2.35 1.32 1.80; P -1.48 1.51 -2.63"}, "host_atoms_displaced_over_1_Å_at_the_start": {}, "rise_in_the_cell's_pressure_on_insertion_GPa": 1.13, "estimated_change_at_a_relaxed_volume_eV": {"solution_energy": -0.02, "barrier": -0.02}, "at_the_top": {"neighbours": {"Ru": {"count": 5, "shortest_Å": 2.04, "mean_Å": 2.22}}, "charge_e": 0.09, "volume_Å³": 7.0, "moment_μB": 0.0, "atoms_near": "Ru 0.33 -1.61 -1.20; Ru 0.96 0.95 1.57; Ru -1.29 -1.44 0.88; Ru 1.43 0.83 -1.34; P -1.52 0.68 1.82; P -0.40 2.20 -1.06; Ru -2.52 0.95 -0.45; Ru -0.92 0.15 -2.74; Ru 1.25 -2.34 1.23; Ru -1.08 2.73 1.03; Ru 3.27 -0.11 0.27; Ru -0.22 -0.68 3.23; P -1.77 -2.09 -1.90; Ru 1.47 3.27 0.06"}, "moving_most_across_the_top": "the guest", "at_the_end": {"neighbours": {"Ru": {"count": 6, "shortest_Å": 2.0, "mean_Å": 2.13}}, "charge_e": -0.04, "volume_Å³": 6.5, "moment_μB": 0.0}, "jump_Å": 3.12, "neighbours_left_behind": 4, "other_atoms_that_moved_over_1_Å": [], "band": [[0.0, 0.0], [0.6, 0.38], [1.2, 0.33], [1.3, 0.31], [1.4, 0.37], [1.7, 0.64], [2.3, 0.08], [2.6, 0.04], [2.9, 0.13], [3.1, -0.1], [3.1, -0.32]], "other_bands'_tops_eV": ["0.66", "0.78 (unfinished)", "0.78 (unfinished)", "0.98 (unfinished)", "1.17 (unfinished)"], "moved_with_spin": false, "rise_in_the_cell's_pressure_from_start_to_top_GPa": 0.52}}, {"cell": 3, "solution_energy_eV": {"r²SCAN": -0.74, "PBEsol": -0.89, "RPBE": -0.72}, "barrier_eV": {"r²SCAN": 1.21, "PBEsol": 1.24, "RPBE": 1.13}, "top_over_the_element_eV": {"r²SCAN": 0.47, "PBEsol": 0.35, "RPBE": 0.41}, "end_over_start_eV": {"r²SCAN": 0.89}, "log10_of_the_hop's_rate_per_s": {"100 °C": {"r²SCAN": -3.5, "PBEsol": -3.9, "RPBE": -2.3, "spread": 1.6}, "400 °C": {"r²SCAN": 4.1, "PBEsol": 3.9, "RPBE": 4.7, "spread": 0.8}}, "in_r²SCAN": {"start's_distance_from_the_void_Å": 3.0, "at_the_start": {"neighbours": {"Ru": {"count": 7, "shortest_Å": 2.04, "mean_Å": 2.23}}, "charge_e": 0.01, "volume_Å³": 6.5, "moment_μB": 0.0}, "host_atoms_displaced_over_1_Å_at_the_start": {"P": 1, "Ru": 1}, "rise_in_the_cell's_pressure_on_insertion_GPa": 0.52, "estimated_change_at_a_relaxed_volume_eV": {"solution_energy": 0.0, "barrier": -0.02}, "at_the_top": {"neighbours": {"Ru": {"count": 5, "shortest_Å": 2.03, "mean_Å": 2.07}}, "charge_e": 0.03, "volume_Å³": 6.6, "moment_μB": 0.0, "atoms_near": "Ru -1.13 1.57 -0.59; Ru 1.02 -0.85 1.55; Ru -1.00 -1.75 -0.47; Ru 1.52 1.44 0.24; Ru 0.80 -0.17 -1.98; P -1.55 -1.40 1.69; Ru -0.15 1.48 2.31; Ru 2.63 -1.33 -0.35; Ru -1.75 -0.21 -2.58; Ru -2.63 0.73 1.87; Ru -3.35 -0.46 -0.58; P 0.33 3.31 -1.23"}, "moving_most_across_the_top": "the guest", "at_the_end": {"neighbours": {"P": {"count": 1, "shortest_Å": 2.22, "mean_Å": 2.22}, "Ru": {"count": 6, "shortest_Å": 2.03, "mean_Å": 2.19}}, "charge_e": -0.01, "volume_Å³": 6.6, "moment_μB": 0.0}, "jump_Å": 2.37, "neighbours_left_behind": 4, "other_atoms_that_moved_over_1_Å": [], "band": [[0.0, 0.0], [0.1, 0.06], [0.4, 0.17], [0.5, 0.26], [0.6, 0.49], [0.8, 0.77], [1.0, 0.85], [1.2, 0.96], [1.5], [1.9, 0.95], [2.4, 0.76]], "other_bands'_tops_eV": ["1.04", "1.04", "1.13", "1.20", "1.38 (unfinished)", "1.61 (unfinished)"], "moved_with_spin": false, "rise_in_the_cell's_pressure_from_start_to_top_GPa": 0.62}}, {"cell": 3, "solution_energy_eV": {"r²SCAN": -0.98, "PBEsol": -1.06, "RPBE": -0.95}, "barrier_eV": {"r²SCAN": 1.14, "PBEsol": 1.2, "RPBE": 1.07}, "top_over_the_element_eV": {"r²SCAN": 0.16, "PBEsol": 0.14, "RPBE": 0.12}, "end_over_start_eV": {"r²SCAN": 0.75, "PBEsol": 0.75, "RPBE": 0.7}, "log10_of_the_hop's_rate_per_s": {"100 °C": {"r²SCAN": -2.6, "PBEsol": -3.3, "RPBE": -1.6, "spread": 1.7}, "400 °C": {"r²SCAN": 4.6, "PBEsol": 4.2, "RPBE": 5.1, "spread": 0.9}}, "in_r²SCAN": {"start's_distance_from_the_void_Å": 0.2, "at_the_start": {"neighbours": {"Ru": {"count": 7, "shortest_Å": 2.11, "mean_Å": 2.21}}, "charge_e": -0.12, "volume_Å³": 6.8, "moment_μB": 0.0, "atoms_near": "Ru 0.28 1.75 1.14; Ru 0.21 -2.11 0.48; Ru 0.83 -0.90 -1.81; Ru 2.18 0.03 0.32; Ru -1.47 -0.22 1.65; Ru -1.96 -0.70 -0.81; Ru -0.48 1.51 -1.71; P 1.85 1.53 -1.40; Ru -2.24 2.17 0.43; P 0.77 -1.82 2.63; P -1.11 -2.06 -2.33; Ru 0.54 0.32 3.39"}, "host_atoms_displaced_over_1_Å_at_the_start": {}, "rise_in_the_cell's_pressure_on_insertion_GPa": 1.29, "estimated_change_at_a_relaxed_volume_eV": {"solution_energy": -0.02, "barrier": -0.01}, "at_the_top": {"neighbours": {"Ru": {"count": 5, "shortest_Å": 1.99, "mean_Å": 2.1}}, "charge_e": 0.0, "volume_Å³": 7.1, "moment_μB": 0.0, "atoms_near": "Ru -1.23 -1.25 -0.94; Ru 1.34 1.18 0.97; Ru -0.04 -1.42 1.51; Ru -1.47 1.57 0.01; Ru 0.46 0.68 -2.10; Ru -0.50 1.05 2.71; Ru 2.84 -0.80 0.09; P -2.30 0.52 -1.97; Ru 0.58 3.00 -0.65; P 2.70 0.78 -1.58; Ru 1.33 -2.98 -0.08; Ru 1.96 -1.71 -2.19; P -0.20 -2.37 -2.58; Ru -3.24 -0.05 1.36"}, "moving_most_across_the_top": "the guest", "at_the_end": {"neighbours": {"Ru": {"count": 7, "shortest_Å": 2.02, "mean_Å": 2.23}}, "charge_e": -0.08, "volume_Å³": 6.9, "moment_μB": 0.0}, "jump_Å": 2.77, "neighbours_left_behind": 5, "other_atoms_that_moved_over_1_Å": [], "band": [[0.0, 0.0], [0.0, 0.23], [0.1, 0.47], [0.6, 0.73], [1.2, 0.9], [1.7, 0.77], [2.1, 0.7], [2.6, 0.65], [2.8, 0.57]], "other_bands'_tops_eV": ["0.90", "0.90", "1.19 (unfinished)", "1.31 (unfinished)", "1.36 (unfinished)"], "moved_with_spin": false, "rise_in_the_cell's_pressure_from_start_to_top_GPa": 0.2}}], "run_times": ["a search for paths on the learned potential PET-MAD-S 1.6 (101 atoms): 3,245 s on 16 vCPUs (AMD EPYC).", "r²SCAN relaxations and elastic bands in our DFT code, for a guest in a void, 15 runs (101 atoms): 35 to 81 s each on one H100.", "searches for saddles and their ends with a learned potential, and not DFT, 7 runs (101 atoms): 90 to 128 s each on one shared H100.", "searches for lower electronic states, and single points in r²SCAN, PBEsol and RPBE, in our DFT code, 7 runs (100 to 101 atoms): 36 to 95 s each on one H100.", "a search for paths on the learned potential PET-MAD-S 1.6, 2 runs (101 atoms): 1,877 to 2,693 s each on 4 vCPUs (AMD EPYC).", "r²SCAN relaxation of an element's crystal in our DFT code (12 atoms): 8 s on 8 vCPUs (AMD EPYC).", "PBEsol relaxation of an element's crystal in our DFT code (12 atoms): 7 s on 8 vCPUs (AMD EPYC).", "RPBE relaxation of an element's crystal in our DFT code (12 atoms): 7 s on 8 vCPUs (AMD EPYC).", "searches for lower electronic states, and single points in r²SCAN, PBEsol and RPBE, in our DFT code, 2 runs (100 atoms): 35 to 36 s each on one H200."]}